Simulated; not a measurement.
{"formula": "YSc2Se3", "space_group": "Immm", "property": "orbital make-up of the electronic states", "method": {"name": "r²SCAN, with Löwdin's projections of the states", "program": "our DFT code", "known_error": "In our tests on 61 crystals, our DFT code and VASP agreed within 0.05 eV on a centre and 1 point on a share nine times in ten, but another choice of orbitals often changes a share by 10 to 60% of itself, and typically moves a centre by 0.1 eV, or by 0.3 for an early metal's d and 0.7 for a metal's p."}, "notes": ["Our DFT code projects the states on free atoms' orbitals, made orthogonal by Löwdin's method, and our own script averages over energy, so counts and shares are approximate.", "A shell's centre is the mean energy of the middle 80% of its filled states, over all its element's atoms, and its marks are the means around their 10% and 90% points. Its count includes its share of the bonds, so a formally empty shell has one too.", "Energies are from the Fermi level, and states are counted down to −17 eV. A shell may have gaps between its marks, so its centre is a mean and needn't be a level. Weight in a distant band can pull a mark far out, and the centre too.", "Densities of states are of both spins, and are converged to about 5%, except beside narrow peaks and in dips. Those at the Fermi level are averaged over about 0.1 eV, so beside a steep edge they take in its tail.", "The rest of the states lies in shells that aren't named, such as most elements' outer s, or in no orbital, as between the atoms. Most metals' empty p shells aren't projected on, so their neighbours' counts and shares take in part of that weight.", "The d shells of Y and Sc are wide enough to take in part of the neighbours' states, so their weight in the filled states and at the Fermi level can be too high.", "These states are calculated without spin–orbit coupling, which would split Se 4p."], "structure": {"cell": {"a": 3.947, "b": 5.57, "c": 11.784}, "sites": [["Y", "2a", 0, 0, 0], ["Sc", "4i", 0, 0, 0.3434], ["Se", "2d", 0.5, 0, 0.5], ["Se", "4j", 0.5, 0, 0.1769]], "relaxed_in": "r²SCAN", "starting_structure": "a calculated one from the Alexandria database"}, "values": {"filled_shells": {"Y 4d": {"electrons_per_atom": 2.3, "centre_eV": null, "lower_mark_eV": null, "upper_mark_eV": -0.3}, "Sc 3d": {"electrons_per_atom": 2.0, "centre_eV": -3.1, "lower_mark_eV": null, "upper_mark_eV": -0.2}, "Se 4p": {"electrons_per_atom": 4.7, "centre_eV": -5.27, "lower_mark_eV": -6.6, "upper_mark_eV": -4.1}}, "states_at_the_fermi_level_per_eV_per_atom": 0.55, "mean_states_per_eV_per_atom_in_ranges_from_the_fermi_level": {"−1.5 to 0 eV": 0.31, "−0.3 to 0 eV": 0.5, "0 to 0.3 eV": 0.63, "0 to 1.5 eV": 1.18}, "shares_at_the_fermi_level_percent": {"Sc 3d": 62, "Y 4d": 24, "Se 4p": 6, "the rest": 8}, "states_at_the_fermi_level_per_eV_per_atom_of_its_element": {"Y 4d": 0.81, "Sc 3d": 1.02, "Se 4p": 0.067}}, "ground_state": {"method": "r²SCAN", "program": "our DFT code", "energy_above_hull_meV_per_atom": 35, "magnetic_order": "none"}, "notes_on_the_results": {"notes": ["Part of Y 4d lies far down, among the s bands, which pull its lower mark down to −11.7 eV, and can pull its centre too, which comes out at −4.12 eV, so neither is given as a value.", "Part of Sc 3d lies far down, among the s bands, which pull its lower mark down to −8.7 eV, so that isn't given as a value.", "Within 1.5 eV of the Fermi level the density of states, per eV and atom and averaged over about 0.1 eV, is highest (1.97) at +1.30 eV. Within 1.5 eV of the Fermi level it is lowest (0.11) at the lower end of that range."]}, "run_times": {"this_property": ["Our DFT code, r²SCAN single point with density of states (6 atoms, 10×10×10 k-mesh, 18×18×18 k-mesh for the density of states): 32 s on 16 vCPUs (AMD EPYC)."]}}